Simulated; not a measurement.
{"formula": "FrPu2Cl6", "space_group": "C2/m", "property": "Bader charges", "method": {"name": "r²SCAN+U (U = 1 eV on Pu), with Bader's analysis of the density", "program": "our DFT code", "known_error": "In our tests on over 100 crystals, our DFT code's and VASP's mean charges of an element differed by 0.01 e in the median, and by about 0.3 e at most, in perchlorates, where our DFT code's match a calculation with all the electrons."}, "notes": ["A Bader charge is not an oxidation state: in a salt it's usually smaller, and in an alloy it also counts how the atoms share the space.", "Our own script averages the atoms' charges, and gives any maximum of the density on a bond between two like atoms of a non-metal or metalloid to those atoms.", "The values leave out spin–orbit coupling.", "The remaining notes are on the crystal's structure and ground state.", "Nearly all the compounds of Fr from which the hull is built are copies of like elements' compounds, so a missing competing phase is likelier than usual.", "An order of f orbitals can distort a crystal far more here than it really does.", "r²SCAN+U can choose the wrong magnetic order, or give one to a crystal that really has none."], "caution": "The crystal's structure or ground state is in some doubt; see the notes after the results.", "structure": {"cell": {"a": 7.578, "b": 12.464, "c": 7.673, "beta": 90.59}, "sites": [["Fr", "2a", 0, 0, 0], ["Pu", "4h", 0, 0.3316, 0.5], ["Cl", "4i", 0.3652, 0, 0.2988], ["Cl", "8j", 0.2027, 0.191, 0.7107]], "relaxed_in": "r²SCAN+U (U = 1 eV on Pu)", "starting_structure": "a guess, made by putting other elements into another crystal's structure, with its cell estimated from like compounds, by learned potentials and a fit to DFT's volumes"}, "values": {"mean_charges_e": {"Fr": 0.92, "Pu": 1.84, "Cl": -0.77}, "mean_basin_volumes_Å3": {"Fr": 45.8, "Pu": 22.5, "Cl": 36.4}}, "ground_state": {"method": "r²SCAN+U", "program": "our DFT code", "energy_above_hull_meV_per_atom": 12, "magnetic_order": "ferromagnetic", "kind_of_order_is_decided_in_this_method": false}, "notes_on_the_results": {"notes": ["The basins leave out 15% of the cell, where the density is under 0.001 electrons per bohr³.", "The remaining notes are on the crystal's structure and ground state.", "The crystal's relaxation began in space group P-31m with 9 atoms in the primitive cell, and didn't keep that symmetry.", "The ground state's moments on plutonium are the spins alone, without the orbital moments that spin–orbit coupling brings. The real moments on plutonium, and their order, may be quite different, or they may vanish.", "The magnetic order is undecided, since the lowest states are too close to rank with confidence."]}, "run_times": {"this_property": ["Our DFT code, r²SCAN+U single point with Bader charges (9 atoms, 120 k-points, spin-polarised): 1.9 min on 16 vCPUs (Intel Xeon)."]}}